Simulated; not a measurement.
{"formula": "NbCo5", "space_group": "Cmmm", "property": "orbital make-up of the electronic states", "method": {"name": "r²SCAN, with Löwdin's projections of the states", "program": "our DFT code", "known_error": "In our tests on 61 crystals, our DFT code and VASP agreed within 0.05 eV on a centre and 1 point on a share nine times in ten, but another choice of orbitals often changes a share by 10 to 60% of itself, and typically moves a centre by 0.1 eV, or by 0.3 for an early metal's d and 0.7 for a metal's p."}, "notes": ["Our DFT code projects the states on free atoms' orbitals, made orthogonal by Löwdin's method, and our own script averages over energy, so counts and shares are approximate.", "A shell's centre is the mean energy of the middle 80% of its filled states, over all its element's atoms, and its marks are the means around their 10% and 90% points. Its count includes its share of the bonds, so a formally empty shell has one too.", "Energies are from the Fermi level, and states are counted down to −12 eV, or −17 for Nb 4d. A shell may have gaps between its marks, so its centre is a mean and needn't be a level. Weight in a distant band can pull a mark far out, and the centre too.", "Densities of states are of both spins, and are converged to about 5%, except beside narrow peaks and in dips. Those at the Fermi level are averaged over about 0.1 eV, so beside a steep edge they take in its tail.", "The rest of the states lies in shells that aren't named, such as most elements' outer s, or in no orbital, as between the atoms. Most metals' empty p shells aren't projected on, so their neighbours' counts and shares take in part of that weight.", "The remaining notes are on the crystal's structure and ground state.", "r²SCAN puts the magnetic metals Cr, Fe and Co too low in energy beside many of their compounds, so one that has been made can seem unstable, most of all where that element is among its competing phases.", "r²SCAN can give a metal moments that are too large, or that the real one lacks, and can choose the wrong order."], "values": {"filled_shells": {"Nb 4d": {"electrons_per_atom": 4.4, "centre_eV": -3.42, "lower_mark_eV": -5.4, "upper_mark_eV": -1.1}, "Co 3d": {"electrons_per_atom": 7.8, "centre_eV": -2.64, "lower_mark_eV": -4.7, "upper_mark_eV": -0.9}}, "states_at_the_fermi_level_per_eV_per_atom": 0.6, "mean_states_per_eV_per_atom_in_ranges_from_the_fermi_level": {"−1.5 to 0 eV": 1.13, "−0.3 to 0 eV": 0.61, "0 to 0.3 eV": 0.78, "0 to 1.5 eV": 1.1}, "shares_at_the_fermi_level_percent": {"Co 3d": 82, "Nb 4d": 10, "the rest": 8}, "states_at_the_fermi_level_per_eV_per_atom_of_its_element": {"Nb 4d": 0.34, "Co 3d": 0.59}}, "structure": {"cell": {"a": 3.564, "b": 11.013, "c": 3.577}, "sites": [["Nb", "2a", 0, 0, 0], ["Co", "2c", 0.5, 0, 0.5], ["Co", "4i", 0, 0.3244, 0], ["Co", "4j", 0, 0.1749, 0.5]], "relaxed_in": "r²SCAN", "starting_structure": "a calculated one from the Alexandria database"}, "ground_state": {"method": "r²SCAN", "program": "our DFT code", "energy_above_hull_meV_per_atom": 77, "magnetic_order": "ferromagnetic"}, "notes_on_the_results": {"notes": ["Within 1.5 eV of the Fermi level the density of states, per eV and atom and averaged over about 0.1 eV, is highest (1.80) at −1.40 eV. Within 1.5 eV of the Fermi level it is lowest (0.58) at −0.05 eV."]}, "run_times": {"this_property": ["Our DFT code, r²SCAN single point with density of states (6 atoms, 1,210 k-points, 6,498-point k-mesh for the density of states, spin-polarised): 76 s on 16 vCPUs (Intel Xeon)."]}}